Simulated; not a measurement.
{"formula": "Ir2VGa", "space_group": "I4/mmm", "property": "Bader charges", "method": {"name": "r²SCAN, with Bader's analysis of the density", "program": "our DFT code", "known_error": "In our tests on over 100 crystals, our DFT code's and VASP's mean charges of an element differed by 0.01 e in the median, and by about 0.3 e at most, in perchlorates, where our DFT code's match a calculation with all the electrons."}, "notes": ["A Bader charge is not an oxidation state: in a salt it's usually smaller, and in an alloy it also counts how the atoms share the space.", "Our own script averages the atoms' charges, and gives any maximum of the density on a bond between two like atoms of a non-metal or metalloid to those atoms.", "Electrons between the atoms, as in an electride, count as an atom's unless the density has a maximum there.", "The values leave out spin–orbit coupling.", "The remaining notes are on the crystal's structure and ground state.", "r²SCAN can give a metal moments that are too large, or that the real one lacks, and can choose the wrong order."], "caution": "The crystal's structure or ground state is in some doubt; see the notes after the results.", "structure": {"cell": {"a": 3.966, "c": 7.046}, "sites": [["Ir", "4d", 0, 0.5, 0.25], ["V", "2a", 0, 0, 0], ["Ga", "2b", 0, 0, 0.5]], "relaxed_in": "r²SCAN", "starting_structure": "a calculated one from the Alexandria database"}, "values": {"mean_charges_e": {"Ir": -0.99, "V": 1.33, "Ga": 0.64}, "mean_basin_volumes_Å3": {"Ir": 18.0, "V": 8.8, "Ga": 10.5}}, "ground_state": {"method": "r²SCAN", "program": "our DFT code", "energy_above_hull_meV_per_atom": 8, "magnetic_order": "ferromagnetic"}, "notes_on_the_results": {"notes": ["The remaining notes are on the crystal's structure and ground state.", "In its magnetic order, a distortion shifts atoms by up to 0.03 Å, which is averaged out in the structure that is given."]}, "run_times": {"this_property": ["Our DFT code, r²SCAN single point with Bader charges (8 atoms, 1,944 k-points, spin-polarised): 69 s on 16 vCPUs (Intel Xeon)."]}}